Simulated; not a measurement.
{"formula": "Sr2InNpS6", "space_group": "P2_1/c", "property": "orbital make-up of the electronic states", "method": {"name": "r²SCAN+rVV10, with Löwdin's projections of the states", "program": "our DFT code", "known_error": "In our tests on 61 crystals, our DFT code and VASP agreed within 0.05 eV on a centre and 1 point on a share nine times in ten, but another choice of orbitals often changes a share by 10 to 60% of itself, and typically moves a centre by 0.1 eV, or by 0.3 for an early metal's d and 0.7 for a metal's p."}, "notes": ["Our DFT code projects the states on free atoms' orbitals, made orthogonal by Löwdin's method, and our own script averages over energy, so counts and shares are approximate.", "A shell's centre is the mean energy of the middle 80% of its filled states, over all its element's atoms, and its marks are the means around their 10% and 90% points. Its count includes its share of the bonds, so a formally empty shell has one too.", "Energies are from the valence-band top, and states are counted down to −12 eV, or −17 for In 5s, In 5p, Np 6d and S 3p. A shell may have gaps between its marks, so its centre is a mean and needn't be a level. Weight in a distant band can pull a mark far out, and the centre too.", "In reality the 5f states of Np are much changed by spin–orbit coupling and by correlation, which are left out, so their figures are only a rough guide.", "The shares of the highest filled and the lowest empty state are means over any states that are degenerate with them. Those within 0.3 eV can differ, since a flatter band nearby can outweigh that state.", "The rest of the states lies in shells that aren't named, such as most elements' outer s, or in no orbital, as between the atoms. Most metals' empty p shells aren't projected on, so their neighbours' counts and shares take in part of that weight.", "The empty d shell of Sr is projected on for the shares, and not for the counts.", "The d shells of Sr and Np are wide enough to take in part of the neighbours' states, so their weight in the filled states can be too high.", "These states are calculated without spin–orbit coupling, which would split In 5p.", "The remaining notes are on the crystal's structure and ground state.", "A partly filled 5f shell has several states in r²SCAN, and a calculation can end in one that is up to 0.1 eV per atom above the lowest, with another gap and another ranking of the magnetic orders.", "The ground state's moments on neptunium are the spins alone, without the orbital moments that spin–orbit coupling brings. The real moments on neptunium, and their order, may be quite different, or they may vanish.", "r²SCAN puts the filled 5f levels of neptunium too high and the empty ones too low, so the real gap may be much wider than r²SCAN's.", "With spin–orbit coupling a gap in r²SCAN+rVV10 is usually too narrow, so it needn't be nearer the real one than the gap without.", "r²SCAN+rVV10 can choose the wrong magnetic order, or give one to a crystal that really has none."], "values": {"filled_shells": {"In 5s": {"electrons_per_atom": 0.9, "centre_eV": -6.62, "lower_mark_eV": -12.5, "upper_mark_eV": -4.3}, "In 5p": {"electrons_per_atom": 1.6, "centre_eV": null, "lower_mark_eV": null, "upper_mark_eV": -2.5}, "Np 6d": {"electrons_per_atom": 2.7, "centre_eV": null, "lower_mark_eV": null, "upper_mark_eV": -1.7}, "Np 5f": {"electrons_per_atom": 3.9, "centre_eV": -1.13, "lower_mark_eV": -2.2, "upper_mark_eV": -0.2}, "S 3p": {"electrons_per_atom": 4.8, "centre_eV": -1.99, "lower_mark_eV": -3.8, "upper_mark_eV": -0.8}}, "shares_within_0.3_eV_of_the_valence_band_top_percent": {"Np 5f": 61, "S 3p": 32, "Sr 4d": 2, "In 5p": 1, "In 5s": 1, "Np 6d": 1, "the rest": 3}, "shares_within_0.3_eV_of_the_conduction_band_bottom_percent": {"Np 5f": 63, "S 3p": 25, "In 5s": 3, "Sr 4d": 2, "In 5p": 2, "Np 6d": 1, "the rest": 5}, "shares_of_the_highest_filled_state_percent": {"Np 5f": 57, "S 3p": 38, "Sr 4d": 2, "In 5p": 1, "Np 6d": 1, "the rest": 2}, "shares_of_the_lowest_empty_state_percent": {"Np 5f": 65, "S 3p": 24, "In 5s": 5, "Sr 4d": 2, "Np 6d": 1, "In 5p": 1, "the rest": 4}, "other_spins_edge_below_the_valence_band_top_eV": 0.59, "other_spins_edge_above_the_conduction_band_bottom_eV": 1.06, "top_and_bottom_have_opposite_spins": false}, "structure": {"cell": {"a": 6.773, "b": 7.304, "c": 11.894, "beta": 123.8}, "sites": [["Sr", "4e", 0.2174, 0.0854, 0.747], ["In", "2a", 0, 0, 0], ["Np", "2d", 0.5, 0, 0.5], ["S", "4e", 0.1359, 0.1913, 0.4465], ["S", "4e", 0.2614, 0.6943, 0.446], ["S", "4e", 0.3585, 0.0277, 0.2492]], "relaxed_in": "r²SCAN+rVV10", "starting_structure": "a calculated one from the Alexandria database"}, "ground_state": {"method": "r²SCAN+rVV10", "program": "our DFT code", "energy_above_hull_meV_per_atom": 77, "magnetic_order": "ferromagnetic"}, "notes_on_the_results": {"notes": ["Part of In 5p lies far down, among the s bands, which pull its lower mark down to −12.1 eV, and can pull its centre too, which comes out at −6.41 eV, so neither is given as a value.", "Part of Np 6d lies far down, among the s bands, which pull its lower mark down to −12.1 eV, and can pull its centre too, which comes out at −4.50 eV, so neither is given as a value."]}, "run_times": {"this_property": ["Our DFT code, r²SCAN+rVV10 single point with density of states, 2 runs (20 atoms, 60 k-points, 384-point k-mesh for the density of states, spin-polarised): 4.9 to 5.6 min each on 16 vCPUs (Intel Xeon).", "Of these, the runs added for the analysis of the shells (methods run: r²SCAN+rVV10) used 78 vCPU-minutes.", "Of these, the runs added for the analysis of the band edges (methods run: r²SCAN+rVV10) used 90 vCPU-minutes.", "A calculation may also rest on runs that weren't added for it."]}}